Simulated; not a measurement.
{"formula": "AgScSe2", "space_group": "R3m", "property": "band gap under pressure", "method": {"name": "r²SCAN, from cells of slightly less and more volume with the shape and atoms relaxed, at 0 K", "program": "dft", "known_error": "In our tests of r²SCAN on nine mostly stiff crystals without moments, the gap's dE/d ln V was on average 1.0 eV from the measured one and its dE/dP 7 meV per GPa, though a soft crystal's error per GPa can be many times that."}, "notes": ["The remaining notes are on the crystal's structure and ground state.", "r²SCAN puts Cu's and Ag's filled d levels too high, so such a compound's gap is typically 0.6 to 1.1 eV too narrow, and can close."], "caution": "The crystal's structure or ground state is in some doubt; see the notes after the results.", "structure": {"cell": {"a": 3.925, "c": 21.397}, "sites": [["Ag", "3a", 0, 0, 0], ["Sc", "3a", 0, 0, 0.1481], ["Se", "3a", 0, 0, 0.407], ["Se", "3a", 0, 0, 0.8811]], "relaxed_in": "r²SCAN", "starting_structure": "a guess, made by putting other elements into another crystal's structure, and relaxing or resizing it with learned potentials"}, "values": {"gap_slope_with_pressure_meV_per_GPa": -48.5, "gap_slope_with_log_volume_eV": 3.0, "least_direct_gap_slope_with_log_volume_eV": 2.07, "hydrostatic_bulk_modulus_GPa": 61.9}, "ground_state": {"method": "r²SCAN", "program": "dft", "energy_above_hull_meV_per_atom": 8, "band_gap_eV": 1.18, "magnetic_order": "none"}, "notes_on_the_results": {"notes": ["With 2% less and more volume (steps of 0.02 in ln V), and the shape and atoms relaxed, the pressure changes by +1.29 and −1.18 GPa, which is a bulk modulus of 61.9 GPa. Each 1% of volume changes a by 0.41% and c by 0.18%.", "The r²SCAN gap changes by −62 meV when squeezed and by +58 meV when stretched, so dE/d ln V is 3.00 eV and dE/dP is −48.5 meV per GPa.", "The least direct gap changes by −44 meV when squeezed and by +39 meV when stretched, so its dE/d ln V is 2.07 eV and its dE/dP is −33.5 meV per GPa.", "The remaining notes are on the crystal's structure and ground state.", "Another structure of this formula, one from the Materials Project in space group P-3m1, lies 8 meV per atom below the crystal."]}, "run_times": {"this_property": ["r²SCAN relaxation in a fixed cell, 5 runs (4 atoms, 400 k-points): from 11 s (1 step) to 25 s (4 steps) on 4 vCPUs (AMD EPYC), summing to 85 s.", "r²SCAN single point with band energies, 3 runs (4 atoms, 108 k-points, bands at 46 k-points): 8 to 9 s each on 4 vCPUs (AMD EPYC), summing to 26 s.", "Together these used 7.4 vCPU-minutes."]}}